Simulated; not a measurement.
{"formula": "Na3Ca2TaS6", "space_group": "C2/m", "property": "effective masses", "method": {"name": "r²SCAN without spin–orbit coupling or phonons, as the bare bands' conductivity masses, averaged over each edge's carriers at 300 K", "program": "The DFT code and BoltzTraP2 26.3.1", "known_error": "In our tests against HSE06 with spin–orbit coupling, r²SCAN's mean masses were 8% off for the electrons of 12 semiconductors and 13% off for the holes of nine, which were mostly too light."}, "notes": ["A carrier's mass is the harmonic mean over directions.", "The distance to the next band is the least at one k-point, among the states within 0.1 eV of the edge.", "Spin–orbit coupling on its heavy atoms can change the masses markedly.", "Coordinates of k are in the reciprocal axes of the conventional cell.", "The remaining notes are on the crystal's structure and ground state.", "The gap in r²SCAN is typically 20 to 30% too narrow, by our tests."], "values": {"electron_mass_mₑ": 1.1, "electron_masses_by_direction_mₑ": {"at 3° from the normal to the bc plane": 0.98, "along b": 1.2, "at 3° from c": 1.3}, "electron_density_of_states_mass_mₑ": 2.0, "effective_density_of_conduction_states_at_300_K_per_cm3": 7.3e+19, "conduction_bottom_at": "zone-boundary point k = (0.5, 0.5, −0.5)", "distance_to_the_next_conduction_band_eV": 0.16, "hole_mass_mₑ": 1.1, "hole_masses_by_direction_mₑ": {"along a": 0.86, "along b": 0.94, "normal to the ab plane": 2.3}, "hole_density_of_states_mass_mₑ": 1.9, "effective_density_of_valence_states_at_300_K_per_cm3": 6.8e+19, "valence_top_at": "Γ", "distance_to_the_next_valence_band_eV": 0.0}, "structure": {"cell": {"a": 6.781, "b": 11.745, "c": 6.913, "beta": 109.35}, "sites": [["Na", "2a", 0, 0, 0], ["Na", "4g", 0, 0.3312, 0], ["Ca", "4h", 0, 0.1667, 0.5], ["Ta", "2d", 0, 0.5, 0.5], ["S", "4i", 0.2764, 0, 0.7192], ["S", "8j", 0.2241, 0.3504, 0.7232]], "relaxed_in": "r²SCAN", "starting_structure": "a calculated one from the Alexandria database"}, "ground_state": {"method": "r²SCAN", "program": "dft", "energy_above_hull_meV_per_atom": 17, "magnetic_order": "none"}, "run_times": {"this_property": ["r²SCAN single point with band energies, 5 runs (12 atoms, 36 k-points): from 11 s (bands at 261 k-points) to 16 s (bands at 320 k-points) on 16 vCPUs (Intel Xeon), summing to 69 s.", "BoltzTraP2, band interpolation and Boltzmann transport (12 atoms, 6 bands, 585 irreducible k-points): 6 s on 4 vCPUs (AMD EPYC).", "Together these used 19 vCPU-minutes."]}}